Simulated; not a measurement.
{"formula": "MgTi3V5O16", "space_group": "P1", "property": "electric field gradients and quadrupole couplings", "method": {"name": "r²SCAN+U (U = 1.4 eV on Ti and 1 eV on V)", "program": "dft", "known_error": "In our tests on 74 crystals, none a known magnet or with a U, 83 quadrupole couplings lay typically 10% from the measured ones, but small ones can be far off, and in four salts with nearly degenerate d orbitals Fe's Mössbauer splittings were mostly 1.6 to 3 times too large."}, "notes": ["The gradients are for atoms at rest. Vzz is the tensor's principal value of largest size. A coupling is the size of eQVzz/h, for the isotope's tabulated quadrupole moment Q (Stone, IAEA, INDC(NDS)-0833, 2021). A site's number counts its element's sites in the structure's order.", "The gradients are those of the magnetic state, whose order, uneven filling of the orbitals or slight distortion can give a site a gradient or an asymmetry that the structure's symmetry forbids. Where it makes a site's atoms differ, the largest is given. An NQR line leaves out the hyperfine field of that order, which would split it.", "The remaining notes are on the crystal's structure and ground state.", "In our tests on oxides, the gap in r²SCAN with a U missed measured ones by 0.5 eV on average, and was about as often too wide as too narrow.", "r²SCAN+U can choose the wrong magnetic order, or give one to a crystal that really has none."], "caution": "Some of these results are doubtful; see the notes after them.", "values": {"sites": {"Mg": {"Vzz_1e21_V_per_m2": 0.76, "asymmetry": 0.31, "isotope": "25Mg", "quadrupole_coupling_size_MHz": 3.66, "highest_NQR_line_MHz": 1.08}, "Ti1": {"Vzz_1e21_V_per_m2": -3.41, "asymmetry": 0.55, "isotope": "49Ti", "quadrupole_coupling_size_MHz": 20.3, "highest_NQR_line_MHz": 4.22}, "Ti2": {"Vzz_1e21_V_per_m2": -3.9, "asymmetry": 0.75, "isotope": "49Ti", "quadrupole_coupling_size_MHz": 23.3, "highest_NQR_line_MHz": 4.7}, "Ti3": {"Vzz_1e21_V_per_m2": -3.37, "asymmetry": 1.0, "isotope": "49Ti", "quadrupole_coupling_size_MHz": 20.1, "highest_NQR_line_MHz": 3.85}, "V1": {"Vzz_1e21_V_per_m2": 9.38, "asymmetry": 0.07, "Vzz_axis": "at 16° to its shortest bond (to O)", "isotope": "51V", "quadrupole_coupling_size_MHz": 11.8, "highest_NQR_line_MHz": 2.52}, "V2": {"Vzz_1e21_V_per_m2": 7.45, "asymmetry": 0.42, "Vzz_axis": "at 17° to its shortest bond (to O)", "isotope": "51V", "quadrupole_coupling_size_MHz": 9.36, "highest_NQR_line_MHz": 1.97}, "V3": {"Vzz_1e21_V_per_m2": -7.74, "asymmetry": 0.3, "Vzz_axis": "at 87° to its shortest bond (to O)", "isotope": "51V", "quadrupole_coupling_size_MHz": 9.73, "highest_NQR_line_MHz": 2.07}, "V4": {"Vzz_1e21_V_per_m2": 7.51, "asymmetry": 0.55, "Vzz_axis": "at 16° to its shortest bond (to O)", "isotope": "51V", "quadrupole_coupling_size_MHz": 9.44, "highest_NQR_line_MHz": 1.96}, "V5": {"Vzz_1e21_V_per_m2": -5.42, "asymmetry": 0.75, "Vzz_axis": "towards a neighbouring O", "isotope": "51V", "quadrupole_coupling_size_MHz": 6.82, "highest_NQR_line_MHz": 1.37}, "O1": {"Vzz_1e21_V_per_m2": 2.64, "asymmetry": 0.98, "isotope": "17O", "quadrupole_coupling_size_MHz": 1.63, "highest_NQR_line_MHz": 0.433}, "O2": {"Vzz_1e21_V_per_m2": -2.09, "asymmetry": 0.36, "isotope": "17O", "quadrupole_coupling_size_MHz": 1.29, "highest_NQR_line_MHz": 0.379}, "O3": {"Vzz_1e21_V_per_m2": -1.26, "asymmetry": 0.96, "isotope": "17O", "quadrupole_coupling_size_MHz": 0.782, "highest_NQR_line_MHz": 0.208}, "O4": {"Vzz_1e21_V_per_m2": 1.89, "asymmetry": 0.83, "isotope": "17O", "quadrupole_coupling_size_MHz": 1.17, "highest_NQR_line_MHz": 0.318}, "O5": {"Vzz_1e21_V_per_m2": -2.1, "asymmetry": 0.08, "isotope": "17O", "quadrupole_coupling_size_MHz": 1.3, "highest_NQR_line_MHz": 0.389}, "O6": {"Vzz_1e21_V_per_m2": 2.98, "asymmetry": 1.0, "isotope": "17O", "quadrupole_coupling_size_MHz": 1.84, "highest_NQR_line_MHz": 0.488}, "O7": {"Vzz_1e21_V_per_m2": 2.72, "asymmetry": 0.81, "isotope": "17O", "quadrupole_coupling_size_MHz": 1.68, "highest_NQR_line_MHz": 0.459}, "O8": {"Vzz_1e21_V_per_m2": -2.73, "asymmetry": 0.28, "isotope": "17O", "quadrupole_coupling_size_MHz": 1.69, "highest_NQR_line_MHz": 0.5}, "O9": {"Vzz_1e21_V_per_m2": 2.55, "asymmetry": 0.45, "isotope": "17O", "quadrupole_coupling_size_MHz": 1.58, "highest_NQR_line_MHz": 0.455}, "O10": {"Vzz_1e21_V_per_m2": -2.8, "asymmetry": 0.13, "isotope": "17O", "quadrupole_coupling_size_MHz": 1.74, "highest_NQR_line_MHz": 0.519}, "O11": {"Vzz_1e21_V_per_m2": -2.03, "asymmetry": 0.41, "isotope": "17O", "quadrupole_coupling_size_MHz": 1.26, "highest_NQR_line_MHz": 0.366}, "O12": {"Vzz_1e21_V_per_m2": -2.01, "asymmetry": 0.4, "isotope": "17O", "quadrupole_coupling_size_MHz": 1.24, "highest_NQR_line_MHz": 0.362}, "O13": {"Vzz_1e21_V_per_m2": -2.33, "asymmetry": 0.94, "isotope": "17O", "quadrupole_coupling_size_MHz": 1.44, "highest_NQR_line_MHz": 0.385}, "O14": {"Vzz_1e21_V_per_m2": 3.13, "asymmetry": 0.93, "isotope": "17O", "quadrupole_coupling_size_MHz": 1.94, "highest_NQR_line_MHz": 0.518}, "O15": {"Vzz_1e21_V_per_m2": 2.78, "asymmetry": 0.92, "isotope": "17O", "quadrupole_coupling_size_MHz": 1.72, "highest_NQR_line_MHz": 0.461}, "O16": {"Vzz_1e21_V_per_m2": -2.54, "asymmetry": 0.28, "isotope": "17O", "quadrupole_coupling_size_MHz": 1.57, "highest_NQR_line_MHz": 0.465}}}, "structure": {"cell": {"a": 5.819, "b": 5.854, "c": 9.237, "alpha": 89.2, "beta": 89.3, "gamma": 60.5}, "sites": [["Mg", "1a", 0.0023, 0.0017, -0.0005], ["Ti", "1a", 0.3399, 0.3487, 0.2137], ["Ti", "1a", 0.5349, 0.0397, 0.7367], ["Ti", "1a", 1.0037, 0.4954, 0.7481], ["V", "1a", 0.0767, 0.9558, 0.7007], ["V", "1a", 0.3594, 0.8415, 0.2593], ["V", "1a", 0.52, 0.5266, 0.9633], ["V", "1a", 0.8398, 0.3532, 0.2577], ["V", "1a", 0.8498, 0.8371, 0.4601], ["O", "1a", 0.0004, 0.5057, 0.3424], ["O", "1a", 0.1661, 0.1621, 0.1355], ["O", "1a", 0.1726, 0.6869, 0.6001], ["O", "1a", 0.2027, 0.185, 0.6336], ["O", "1a", 0.2076, 0.6638, 0.1083], ["O", "1a", 0.3518, 0.8563, 0.8482], ["O", "1a", 0.3628, 0.352, 0.8448], ["O", "1a", 0.4931, 0.4959, 0.3425], ["O", "1a", 0.502, 0.0022, 0.3454], ["O", "1a", 0.6469, 0.6488, 0.1236], ["O", "1a", 0.6611, 0.2129, 0.1079], ["O", "1a", 0.721, 0.6983, 0.622], ["O", "1a", 0.7316, 0.1244, 0.6041], ["O", "1a", 0.8707, 0.3246, 0.8562], ["O", "1a", 0.8839, 0.8464, 0.8416], ["O", "1a", 0.9987, 0.0047, 0.3419]], "relaxed_in": "r²SCAN+U (U = 1.4 eV on Ti and 1 eV on V)", "starting_structure": "a calculated one from the Alexandria database"}, "ground_state": {"method": "r²SCAN+U", "program": "dft", "energy_above_hull_meV_per_atom": 95, "magnetic_order": "ferrimagnetic", "kind_of_order_is_decided_in_this_method": false}, "notes_on_the_results": {"notes": ["By Löwdin's projections, V1's d orbitals hold 3.26 electrons, and dxy + dx²−y² − (dxz + dyz)/2 − dz² is +0.43, with z along the axis of Vzz; V3's d orbitals hold 3.27 electrons, and dxy + dx²−y² − (dxz + dyz)/2 − dz² is −0.59, with z along the axis of Vzz; V4's d orbitals hold 3.21 electrons, and dxy + dx²−y² − (dxz + dyz)/2 − dz² is +0.46, with z along the axis of Vzz. These counts move charge from anions to cations, so they compare only between sites with like neighbours, and to about 0.03 electron. A positive imbalance makes Vzz more positive, but uneven p orbitals, which aren't counted, often outweigh it.", "Where the asymmetry is near 1, Vzz's sign and axis say little.", "The remaining notes are on the crystal's structure and ground state.", "The magnetic order is undecided, since the lowest states are too close to rank with confidence.", "The electrons with a U may settle in several states, and this is the lowest that a search found in this cell."]}, "run_times": {"this_property": ["r²SCAN+U single point with electric field gradients (25 atoms, 168 k-points, spin-polarised): 7.3 min on 16 vCPUs (Intel Xeon).", "r²SCAN+U single point (25 atoms, 168 k-points, spin-polarised): 4.6 min on 16 vCPUs (Intel Xeon).", "Together these used 3.2 vCPU-hours."]}}